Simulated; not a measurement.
{"formula": "SiC", "space_group": "R3m", "property": "surface energy and band edges", "of": {"face": "(0 0 0 1)", "terminations": ["C, with Si at 0.63 Å beneath it as cut", "Si, with C at 0.63 Å beneath it as cut"], "pattern": "1 of 2 that end so"}, "method": {"name": "r²SCAN on a slab", "program": "dft"}, "notes": ["The cut breaks 12.2 Si–C (1.89 Å) bonds per nm², for the two new faces together.", "The slab's two sides differ, so its energy and stress are their means, and any pair of numbers is in the order of the terminations.", "The slab is bare and stoichiometric. A learned potential (PET-OMat) chose its cut.", "The remaining notes are on the crystal's structure and ground state.", "The gap in r²SCAN is typically 20 to 30% too narrow, by our tests."], "caution": "Some of these results are doubtful; see the notes after them.", "structure": {"cell": {"a": 3.079, "c": 60.41}, "sites": [["Si", "3a", 0, 0, 0], ["Si", "3a", 0, 0, 0.0834], ["Si", "3a", 0, 0, 0.2083], ["Si", "3a", 0, 0, 0.2917], ["Si", "3a", 0, 0, 0.4584], ["Si", "3a", 0, 0, 0.5833], ["Si", "3a", 0, 0, 0.7084], ["Si", "3a", 0, 0, 0.8333], ["C", "3a", 0, 0, 0.0312], ["C", "3a", 0, 0, 0.1146], ["C", "3a", 0, 0, 0.2395], ["C", "3a", 0, 0, 0.3229], ["C", "3a", 0, 0, 0.4896], ["C", "3a", 0, 0, 0.6147], ["C", "3a", 0, 0, 0.7397], ["C", "3a", 0, 0, 0.8646]], "relaxed_in": "r²SCAN", "starting_structure": "a measured one from the Crystallography Open Database", "slab": {"atoms": 32, "thickness_A": 40.3, "surface_cell": {"a": 3.08, "b": 3.08, "gamma": 120.0}}}, "values": {"mean_surface_energy_J_per_m2": null, "ionisation_energy_eV": null, "electron_affinity_eV": null}, "ground_state": {"method": "r²SCAN", "program": "dft", "energy_above_hull_meV_per_atom": 0, "magnetic_order": "none"}, "notes_on_the_results": {"notes": ["As cut, the slab has an electric field inside, from a polar cut or from charge that passes between its sides, and it wasn't relaxed. Another termination of this face needn't have one. Such a field tilts a slab's levels, and makes its energy depend on its thickness. So its figures are unreliable, and none is given as a value."], "on_the_method": {"known_error": "None applies, since it gives no value."}}, "run_times": {"this_property": ["The learned potential PET-OMat, first guess at the structure, which DFT may not use (16 atoms): 11 s on 4 vCPUs (AMD EPYC).", "The learned potential PET-OMat, screening and relaxations of candidate slabs, 4 runs (at most 128 atoms): from 49 s (1 face) to 15 min (14 faces) on 16 vCPUs (AMD EPYC), summing to 25 min.", "r²SCAN relaxation in a fixed cell (112 atoms, 4 k-points, cell with vacuum, 5 steps): 4 s on one H100 GPU.", "r²SCAN single point (112 atoms, 12 k-points, cell with vacuum): 4 s on one H100 GPU.", "r²SCAN single point, 3 runs (16 atoms): from 51 s (264 k-points) to 2.2 min (1,350 k-points) on 4 vCPUs (Intel Xeon), summing to 4.3 min.", "r²SCAN single point (32 atoms, 675 k-points): 98 s on 16 vCPUs (AMD EPYC).", "r²SCAN relaxation in a fixed cell, 4 runs (cell with vacuum): from 90 s (128 atoms, 3 k-points, 13 steps) to 6.0 min (192 atoms, 12 k-points, 11 steps) on 16 vCPUs (AMD EPYC), summing to 12 min.", "r²SCAN single point, 11 runs (cell with vacuum): from 18 s (112 atoms, 4 k-points) to 5.1 min (192 atoms, 27 k-points) on 16 vCPUs (AMD EPYC), summing to 20 min.", "r²SCAN single point, 5 runs: from 12 s (16 atoms, 98 k-points) to 22 s (32 atoms, 40 k-points) on 4 vCPUs (AMD EPYC), summing to 88 s.", "r²SCAN single point with band energies (176 atoms, 12 k-points, bands at 14 k-points, cell with vacuum): 3.1 min on 16 vCPUs (AMD EPYC).", "r²SCAN single point with band energies, 2 runs (16 atoms, bands at 1 k-point): 5 s (49 k-points) and 6 s (64 k-points) on 4 vCPUs (AMD EPYC).", "HSE06 single point with band energies (16 atoms, 64 k-points, bands at 1 k-point): 15 s on 16 vCPUs (AMD EPYC).", "HSE06 single point, 2 runs (4 k-points, cell with vacuum): 2.8 min (112 atoms) and 5.0 min (128 atoms) on 16 vCPUs (AMD EPYC).", "Together these used 19 vCPU-hours and 8 s of an H100.", "These runs were for 5 cuts of its faces together."]}}